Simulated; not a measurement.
{"formula": "PuHBr4", "space_group": "P-1", "property": "refractive index and optical absorption", "method": {"name": "r²SCAN+rVV10 by independent particles, moved to HSE06's gap, without excitons, local fields, phonons or spin–orbit coupling", "program": "dft", "known_error": "We have no test on magnets, and in our tests on 54 other crystals with direct gaps over 1.2 eV, it missed the refractive index measured below the gap by 3% on average."}, "notes": ["Spin–orbit coupling, which is left out, splits a partly filled f shell, and may change the gap and this spectrum markedly.", "The onsets share the error of HSE06's gap. We have no test on such magnets, and in our tests on four magnetic dioxides of actinides HSE06 missed the measured gap by 0.3 eV on average.", "Coordinates of k are in the reciprocal axes of the conventional cell.", "The remaining notes are on the crystal's structure and ground state.", "A partly filled 5f shell has several states in r²SCAN, and a calculation can end in one that is up to 0.1 eV per atom above the lowest, with another gap and another ranking of the magnetic orders. An order of the 5f electrons can distort a crystal far more here than it really does: in our tests it strained a cubic one by 3.5%.", "r²SCAN puts the filled 5f levels of plutonium too high and the empty ones too low, so the real gap may be much wider than r²SCAN's, as it was by 1.5 to 2 eV in our tests of three dioxides.", "With spin–orbit coupling a gap in r²SCAN+rVV10 is usually too narrow, so it needn't be nearer the real one than the gap without.", "r²SCAN+rVV10 can choose the wrong magnetic order, or give one to a crystal that really has none."], "caution": "Some of these results are doubtful; see the notes after them.", "structure": {"cell": {"a": 6.274, "b": 7.352, "c": 7.966, "alpha": 92.28, "beta": 90.85, "gamma": 95.19}, "sites": [["Pu", "2i", 0.0067, 0.2451, 0.364], ["H", "2i", 0.4844, 0.7387, 0.8777], ["Br", "2i", 0.2464, 0.5946, 0.3787], ["Br", "2i", 0.2507, 0.0942, 0.6263], ["Br", "2i", 0.2714, 0.5971, 0.8832], ["Br", "2i", 0.2767, 0.1038, 0.1166]], "relaxed_in": "r²SCAN+rVV10", "starting_structure": "a calculated one from the Alexandria database"}, "values": {"refractive_index_at_long_wavelengths": 1.83, "electronic_permittivity": 3.36, "refractive_index_at_589_nm": 1.87, "refractive_index_at_589_nm_by_polarisation": {"at 21° from c": 1.79, "at 46° from a": 1.84, "at 46° from b": 1.97}, "birefringence_at_long_wavelengths": 0.163, "birefringence_at_589_nm": 0.176, "abbe_number": 28, "onset_of_direct_absorption_at_1_per_μm_eV": 3.21, "onset_above_band_gap_eV": 0.19, "onset_of_direct_absorption_at_10_per_μm_eV": 5.23, "direct_absorption_at_589_nm_per_μm": 0, "efficiency_of_an_ideal_solar_cell_0.5_μm_thick_by_direct_absorption_percent": 2.6}, "ground_state": {"method": "r²SCAN+rVV10", "program": "dft", "energy_above_hull_meV_per_atom": 57, "magnetic_order": "ferromagnetic", "kind_of_order_is_decided_in_this_method": false}, "notes_on_the_results": {"notes": ["Every transition is moved up by 2.21 eV, which makes the least direct gap 3.06 eV, as in HSE06. The band gap in HSE06 is 3.01 eV, and without phonons nothing is absorbed between the two.", "The transition across r²SCAN+rVV10's least direct gap, at the zone-boundary point k = (0.5, 0, −0.5), is forbidden or nearly so: its Kane energy 2|p|²/m is under 0.01 eV. No transition at that point up to 3.0 eV higher has a mean Kane energy of 1 eV.", "Some polarisation reaches 1 per μm at 3.18 eV, and at 3.34 eV all of them do, a spread of 0.16 eV. The first polarisation lies at 45° from b and the last at 32° from a, 66° apart.", "Up to 10 eV, the mean ε₂, smoothed by 0.1 eV, has peaks of 0.33 at 3.5 eV, 1.6 at 5.8 eV and 4.0 at 8.9 eV.", "Sunlight (AM1.5G) offers 1.8 mA/cm² above the band gap of 3.01 eV, of which a film 500 nm thick on a mirror, with no reflection at its front, absorbs 1.0 by direct transitions. With only the radiative loss of a perfect absorber with that gap, a film's efficiency would be 2.6%. That is as uncertain as the absorption near the edge.", "The shift exceeds the gap that it corrects, so the strength of the absorption near the edge is uncertain. Where that absorption is strong, the index is uncertain too, even at long wavelengths. In a magnet one shift for all transitions is crude, and those within an ion's own shell, which colour many such crystals, are missing. Local fields would lower the index and the absorption most for light polarised perpendicular to its layers. In our tests on four layered semiconductors, that index less the one within the layers was 0.2 to 0.6 too high, so a large birefringence may be half the real one, and a small one many times too small or of the wrong sign. With Pu, spin–orbit coupling could lower the edge by anything from almost nothing to about 1.2 eV, and no value from this spectrum is corrected for that. If p, d or f levels of Pu form a band edge, spin–orbit coupling mixes them, which can brighten a weak or forbidden transition, though not one that parity forbids, and can shrink the spread between polarisations. r²SCAN+rVV10 misplaces the f levels of Pu, so the transitions from or to them are unreliable.", "The remaining notes are on the crystal's structure and ground state.", "The crystal's relaxation began in space group C2/c with 12 atoms in the primitive cell, and didn't keep that symmetry.", "The ground state's moments on plutonium are the spins alone, without the orbital moments that spin–orbit coupling brings. The real moments on plutonium, and their order, may be quite different, or they may vanish.", "The magnetic order is undecided, since the lowest states are too close to rank with confidence.", "The gap depends on the order: in r²SCAN+rVV10 and on the same k-points, another state, with opposed spins and no net moment, has a gap that is 0.13 eV wider."]}, "run_times": {"this_property": ["HSE06 single point with band energies, 2 runs (12 atoms, 24 k-points, bands at 8 k-points, spin-polarised): 14 min each on 16 vCPUs (Intel Xeon).", "PBEsol+U single point, 2 runs (12 atoms, 8 k-points, spin-polarised): 16 s to 2.0 min each on 4 vCPUs (Intel Xeon).", "PBEsol+U search for the lowest filling of the orbitals (12 atoms, 8 k-points, spin-polarised, light settings): 2.8 min on 4 vCPUs (Intel Xeon).", "r²SCAN+rVV10 single point with independent-particle optics, 2 runs (12 atoms, 112 k-points, spin-polarised): 6.6 min (1 k-point for the optics, 44 empty bands) and 26 min (89 empty bands, k·p interpolation between the k-points) on 16 vCPUs (Intel Xeon).", "Together these used 17 vCPU-hours."]}}